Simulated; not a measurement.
{"formula": "C18H14OS2", "space_group": "P-1", "property": "electric field gradients and quadrupole couplings", "method": {"name": "r²SCAN+rVV10", "program": "dft", "known_error": "In our tests on 74 crystals, 83 quadrupole couplings of various elements lay typically 10% from the measured ones, and within 25% four times in five, though small ones can be far off."}, "notes": ["The gradients are for atoms at rest. Vzz is the tensor's principal value of largest size. A coupling is the size of eQVzz/h, for the isotope's tabulated quadrupole moment Q (Stone, IAEA, INDC(NDS)-0833, 2021). A site's number counts its element's sites in the structure's order.", "Our tests had no ²H. Where water or a CH₃, NH₃ or NH₄ group turns, a measured coupling is an average, and can be far smaller.", "The remaining notes are on the crystal's structure and ground state.", "In a crystal of molecules, the gap in r²SCAN+rVV10 was typically 35 to 45% narrower than by G₀W₀ in our tests."], "caution": "Some of these results are doubtful; see the notes after them.", "structure": {"cell": {"a": 9.321, "b": 9.677, "c": 10.172, "alpha": 63.68, "beta": 65.28, "gamma": 62.19}, "sites": [["C", "2i", 0.0316, 0.0032, 0.2643], ["C", "2i", 0.032, 0.161, 0.1751], ["C", "2i", 0.0671, 0.7223, 0.9384], ["C", "2i", 0.0627, 0.4774, 0.6572], ["C", "2i", 0.0619, 0.084, 0.7279], ["C", "2i", 0.0894, 0.3136, 0.6919], ["C", "2i", 0.1465, 0.1987, 0.1999], ["C", "2i", 0.1868, 0.5107, 0.6681], ["C", "2i", 0.2301, 0.0741, 0.3044], ["C", "2i", 0.2161, 0.0364, 0.7507], ["C", "2i", 0.2323, 0.1849, 0.7333], ["C", "2i", 0.3296, 0.3844, 0.7121], ["C", "2i", 0.3506, 0.8773, 0.7607], ["C", "2i", 0.3542, 0.2208, 0.7451], ["C", "2i", 0.4059, 0.8155, 0.0086], ["C", "2i", 0.422, 0.3709, 0.3046], ["C", "2i", 0.4301, 0.363, 0.1705], ["C", "2i", 0.4412, 0.7793, 0.8676], ["H", "2i", 0.0024, 0.6378, 0.026], ["H", "2i", 0.0489, 0.4258, 0.3754], ["H", "2i", 0.0842, 0.7868, 0.9927], ["H", "2i", 0.1666, 0.3153, 0.1402], ["H", "2i", 0.1928, 0.6495, 0.885], ["H", "2i", 0.1717, 0.6369, 0.6431], ["H", "2i", 0.3233, 0.0725, 0.3424], ["H", "2i", 0.3008, 0.9299, 1.0156], ["H", "2i", 0.3362, 0.4638, 0.3602], ["H", "2i", 0.3747, 0.7169, 0.1103], ["H", "2i", 0.3473, 0.4572, 0.0994], ["H", "2i", 0.4227, 0.4158, 0.7199], ["H", "2i", 0.4651, 0.1237, 0.7785], ["H", "2i", 0.4839, 0.1746, 0.9874], ["O", "2i", 0.016, 0.7471, 0.3092], ["S", "2i", 0.1737, 0.9054, 0.3731], ["S", "2i", 0.4273, 0.7952, 0.6141]], "relaxed_in": "r²SCAN+rVV10", "starting_structure": "a measured one from the Crystallography Open Database"}, "values": {"sites": {"C1": {"Vzz_1e21_V_per_m2": 1.6, "asymmetry": 0.84}, "C2": {"Vzz_1e21_V_per_m2": 2.16, "asymmetry": 0.24}, "C3": {"Vzz_1e21_V_per_m2": 0.88, "asymmetry": 0.41}, "C4": {"Vzz_1e21_V_per_m2": 2.21, "asymmetry": 0.27}, "C5": {"Vzz_1e21_V_per_m2": -3.0, "asymmetry": 0.97}, "C6": {"Vzz_1e21_V_per_m2": -3.58, "asymmetry": 0.62}, "C7": {"Vzz_1e21_V_per_m2": 2.04, "asymmetry": 0.07}, "C8": {"Vzz_1e21_V_per_m2": 2.83, "asymmetry": 0.11}, "C9": {"Vzz_1e21_V_per_m2": -2.33, "asymmetry": 0.1}, "C10": {"Vzz_1e21_V_per_m2": 0.76, "asymmetry": 0.67}, "C11": {"Vzz_1e21_V_per_m2": 2.09, "asymmetry": 0.47}, "C12": {"Vzz_1e21_V_per_m2": 2.67, "asymmetry": 0.08}, "C13": {"Vzz_1e21_V_per_m2": 1.63, "asymmetry": 0.92}, "C14": {"Vzz_1e21_V_per_m2": 2.64, "asymmetry": 0.19}, "C15": {"Vzz_1e21_V_per_m2": 0.84, "asymmetry": 0.42}, "C16": {"Vzz_1e21_V_per_m2": -2.23, "asymmetry": 0.19}, "C17": {"Vzz_1e21_V_per_m2": 1.89, "asymmetry": 0.08}, "C18": {"Vzz_1e21_V_per_m2": 2.0, "asymmetry": 0.09}, "H1": {"Vzz_1e21_V_per_m2": 2.78, "asymmetry": 0.04, "isotope": "2H", "quadrupole_coupling_size_MHz": 0.192, "highest_NQR_line_MHz": 0.146}, "H2": {"Vzz_1e21_V_per_m2": 2.89, "asymmetry": 0.06, "isotope": "2H", "quadrupole_coupling_size_MHz": 0.2, "highest_NQR_line_MHz": 0.153}, "H3": {"Vzz_1e21_V_per_m2": 2.79, "asymmetry": 0.03, "isotope": "2H", "quadrupole_coupling_size_MHz": 0.193, "highest_NQR_line_MHz": 0.146}, "H4": {"Vzz_1e21_V_per_m2": 2.94, "asymmetry": 0.06, "isotope": "2H", "quadrupole_coupling_size_MHz": 0.203, "highest_NQR_line_MHz": 0.156}, "H5": {"Vzz_1e21_V_per_m2": 2.75, "asymmetry": 0.03, "isotope": "2H", "quadrupole_coupling_size_MHz": 0.19, "highest_NQR_line_MHz": 0.144}, "H6": {"Vzz_1e21_V_per_m2": 2.88, "asymmetry": 0.06, "isotope": "2H", "quadrupole_coupling_size_MHz": 0.199, "highest_NQR_line_MHz": 0.152}, "H7": {"Vzz_1e21_V_per_m2": 2.93, "asymmetry": 0.07, "isotope": "2H", "quadrupole_coupling_size_MHz": 0.202, "highest_NQR_line_MHz": 0.155}, "H8": {"Vzz_1e21_V_per_m2": 2.78, "asymmetry": 0.04, "isotope": "2H", "quadrupole_coupling_size_MHz": 0.192, "highest_NQR_line_MHz": 0.146}, "H9": {"Vzz_1e21_V_per_m2": 2.91, "asymmetry": 0.07, "isotope": "2H", "quadrupole_coupling_size_MHz": 0.201, "highest_NQR_line_MHz": 0.155}, "H10": {"Vzz_1e21_V_per_m2": 2.78, "asymmetry": 0.03, "isotope": "2H", "quadrupole_coupling_size_MHz": 0.192, "highest_NQR_line_MHz": 0.146}, "H11": {"Vzz_1e21_V_per_m2": 2.92, "asymmetry": 0.06, "isotope": "2H", "quadrupole_coupling_size_MHz": 0.202, "highest_NQR_line_MHz": 0.154}, "H12": {"Vzz_1e21_V_per_m2": 2.89, "asymmetry": 0.07, "isotope": "2H", "quadrupole_coupling_size_MHz": 0.2, "highest_NQR_line_MHz": 0.153}, "H13": {"Vzz_1e21_V_per_m2": 2.88, "asymmetry": 0.06, "isotope": "2H", "quadrupole_coupling_size_MHz": 0.199, "highest_NQR_line_MHz": 0.152}, "H14": {"Vzz_1e21_V_per_m2": 2.76, "asymmetry": 0.03, "isotope": "2H", "quadrupole_coupling_size_MHz": 0.191, "highest_NQR_line_MHz": 0.144}, "O": {"Vzz_1e21_V_per_m2": 14.5, "asymmetry": 0.42, "Vzz_axis": "at 38° to its shortest bond (to C)", "isotope": "17O", "quadrupole_coupling_size_MHz": 8.99, "highest_NQR_line_MHz": 2.61}, "S1": {"Vzz_1e21_V_per_m2": 16.8, "asymmetry": 0.56, "isotope": "33S", "quadrupole_coupling_size_MHz": 28.1, "highest_NQR_line_MHz": 14.8}, "S2": {"Vzz_1e21_V_per_m2": 16.2, "asymmetry": 0.52, "isotope": "33S", "quadrupole_coupling_size_MHz": 27.2, "highest_NQR_line_MHz": 14.2}}}, "ground_state": {"method": "r²SCAN+rVV10", "program": "dft", "energy_above_hull_meV_per_atom": 181, "magnetic_order": "none"}, "notes_on_the_results": {"notes": ["By Löwdin's projections, O's p orbital along the axis of Vzz holds 1.27 electrons, and the two across it 1.69 each on average. These counts move charge from anions to cations, so they compare only between sites with like neighbours, and to about 0.03 electron. In our tests such counts followed large changes of a gradient, but not always those of about 10%.", "Where the asymmetry is near 1, Vzz's sign and axis say little.", "The remaining notes are on the crystal's structure and ground state.", "Its volume ends 7% smaller than in the measured structure from which it began. The calculation leaves out thermal and zero-point expansion."]}, "run_times": {"this_property": ["r²SCAN+rVV10 single point with electric field gradients (70 atoms, 60 k-points): 24 s on 16 vCPUs (AMD EPYC).", "r²SCAN+rVV10 single point (70 atoms, 60 k-points): 42 s on 16 vCPUs (AMD EPYC).", "Together these used 18 vCPU-minutes."]}}